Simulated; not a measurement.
{"formula": "PbZrO3", "space_group": "Imma", "property": "lattice thermal conductivity", "of": {"temperature_K": 300}, "method": {"name": "harmonic phonons by finite displacements in r²SCAN", "program": "Our DFT code for the forces and phonopy 4.13 for the interpolation, with our own scripts for the force constants and sums", "known_error": "In our tests of r²SCAN, 11 of 136 crystals with a measured structure had an imaginary mode, and in 7 crystals whose lowest mode was at 20i to 73i cm⁻¹, VASP's lay within 9 cm⁻¹ of it."}, "notes": ["The vibrations are calculated without spin–orbit coupling, which can shift them with such heavy atoms.", "The remaining notes are on the crystal's structure and ground state.", "The gap in r²SCAN is typically 20 to 30% too narrow, by our tests.", "With spin–orbit coupling a gap in r²SCAN is usually too narrow, so it needn't be nearer the real one than the gap without."], "caution": "Some of these results are doubtful; see the notes after them.", "values": {"conductivity_W_per_m_K": null}, "structure": {"cell": {"a": 5.857, "b": 8.196, "c": 5.897}, "sites": [["Pb", "4e", 0, 0.25, 0.481], ["Zr", "4a", 0, 0, 0], ["O", "4e", 0, 0.25, 0.9249], ["O", "8g", 0.25, 0.0455, 0.25]], "relaxed_in": "r²SCAN", "starting_structure": "a calculated one from the Open Quantum Materials Database"}, "ground_state": {"method": "r²SCAN", "program": "our DFT code", "energy_above_hull_meV_per_atom": 47, "magnetic_order": "none"}, "notes_on_the_results": {"notes": ["No conductivity was calculated, since the Boltzmann equation needs every phonon to be real.", "There are imaginary modes at 3 of the 5 wavevectors that were calculated. The lowest calculated mode is 67i cm⁻¹ at Γ. It has 59% of its kinetic energy on O and 31% on Pb, and moves the atoms mostly along a. O moves furthest. So the crystal would distort at 0 K, unless zero-point motion prevents it. Heat can make such a structure stable, which harmonic phonons can't show.", "The remaining notes are on the crystal's structure and ground state.", "Another structure of this formula, a measured one (COD 2003071) in space group Pbam, lies 13 meV per atom below the crystal."]}, "run_times": {"this_property": ["Our DFT code, r²SCAN single point, 13 runs (10 atoms, 128 k-points): 12 to 32 s each on 4 vCPUs (AMD EPYC), summing to 5.2 min.", "Our DFT code, r²SCAN single point, 33 runs (20 atoms, 64 k-points): 9 to 20 s each on 16 vCPUs, summing to 6.8 min.", "Our DFT code, r²SCAN DFPT permittivity and Born charges with their ground state (10 atoms, 5×5×5 k-mesh, further k-points of its own for the field's response): 14 s on 16 vCPUs (AMD EPYC).", "phonopy, phonon spectrum and thermal properties from given force constants (10 atoms): 5 s on 4 vCPUs (AMD EPYC).", "phonopy, phonon density of states from given force constants (10 atoms): 3 s on 4 vCPUs (AMD EPYC).", "Together these used 2.2 vCPU-hours."]}}